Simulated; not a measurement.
{"formula": "Y2Si", "space_group": "Pnma", "property": "a calculation that gave no result", "of": {"calculation": "magnetocrystalline anisotropy", "settings": {"functional": "r2SCAN", "self-consistent": false}}, "method": {"name": "magnetocrystalline anisotropy, for the crystal as relaxed in r²SCAN", "program": "dft"}, "notes": ["The remaining notes are on the crystal's structure and ground state.", "r²SCAN can give a metal moments that are too large, or that the real one lacks, and can choose the wrong order."], "structure": {"cell": {"a": 7.74, "b": 4.377, "c": 9.049}, "sites": [["Y", "4c", 0.0322, 0.25, 0.1651], ["Y", "4c", 0.1405, 0.25, 0.5636], ["Si", "4c", 0.2498, 0.25, 0.8706]], "relaxed_in": "r²SCAN", "starting_structure": "a calculated one from the Open Quantum Materials Database"}, "ground_state": {"method": "r²SCAN", "program": "dft", "energy_above_hull_meV_per_atom": 55, "magnetic_order": "ferromagnetic"}, "notes_on_the_results": {"notes": ["The anisotropy is not settled, since the spins' response to spin–orbit coupling could not be solved."]}, "run_times": {"this_calculation": ["r²SCAN single point with force-theorem magnetic anisotropy, stopped by an error (12 atoms, 180 k-points, spin-polarised): 66 s on 16 vCPUs (AMD EPYC)."]}}